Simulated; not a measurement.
{"formula": "Ba2PdPt3", "space_group": "R-3m", "property": "Bader charges", "method": {"name": "r²SCAN, with Bader's analysis of the density", "program": "our DFT code", "known_error": "In our tests on over 100 crystals, our DFT code's and VASP's mean charges of an element differed by 0.01 e in the median, and by about 0.3 e at most, in perchlorates, where our DFT code's match a calculation with all the electrons."}, "notes": ["A Bader charge is not an oxidation state: in a salt it's usually smaller, and in an alloy it also counts how the atoms share the space.", "Our own script averages the atoms' charges, and gives any maximum of the density on a bond between two like atoms of a non-metal or metalloid to those atoms.", "Electrons between the atoms, as in an electride, count as an atom's unless the density has a maximum there.", "The values leave out spin–orbit coupling."], "values": {"mean_charges_e": {"Ba": 1.23, "Pd": -0.36, "Pt": -0.7}, "mean_basin_volumes_Å3": {"Ba": 21.9, "Pd": 19.0, "Pt": 21.6}}, "structure": {"cell": {"a": 5.615, "c": 14.047}, "sites": [["Ba", "6c", 0, 0, 0.376], ["Pd", "3a", 0, 0, 0], ["Pt", "9d", 0.5, 0, 0.5]], "relaxed_in": "r²SCAN", "starting_structure": "a calculated one from the Alexandria database"}, "ground_state": {"method": "r²SCAN", "program": "our DFT code", "energy_above_hull_meV_per_atom": 0, "magnetic_order": "none"}, "run_times": {"this_property": ["Our DFT code, r²SCAN single point with Bader charges (6 atoms, 9×9×9 k-mesh): 20 s on 4 vCPUs (AMD EPYC)."]}}